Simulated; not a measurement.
{"formula": "FrRh(SO4)2", "space_group": "P-1", "property": "spin–orbit splittings at the band edges", "method": {"name": "r²SCAN with spin–orbit coupling", "program": "dft", "known_error": "In our tests on 11 semiconductors with no atom heavier than tellurium, r²SCAN's split-off energies were typically 5% under the measured ones (in Carrier and Wei, arXiv:cond-mat/0403409), while its gaps are usually too narrow, and its spin splittings have had only one test against measurement (Sakano et al., arXiv:1205.3005)."}, "notes": ["The bands, and so the gap, were made self-consistent with spin–orbit coupling, with no atom moved.", "The crystal has an inversion, which with time reversal keeps every level twofold, so no band's spins are split.", "Coordinates of k are in the reciprocal axes of the conventional cell.", "The remaining notes are on the crystal's structure and ground state.", "Nearly all the compounds of Fr from which the hull is built are copies of like elements' compounds, so a missing competing phase is likelier than usual.", "In our tests on compounds of Rh, Ir, Pd, Pt or Au with oxygen or a halogen, the gap in r²SCAN was typically 30 to 50% narrower than HSE06's, which may itself be too wide."], "values": {"r²SCAN_gap_without_the_coupling_eV": 2.04, "r²SCAN_gap_with_the_coupling_eV": 2.04, "valence_top_at": "zone-boundary point k = (0.5, 0.5, 0.5)", "conduction_bottom_at": "zone-boundary point k = (0.5, 0, 0.5)", "valence_spin_splitting_meV": 0, "valence_spin_splitting_coefficient_α_eV_Å": 0, "conduction_spin_splitting_meV": 0, "conduction_spin_splitting_coefficient_α_eV_Å": 0}, "structure": {"cell": {"a": 4.806, "b": 4.908, "c": 8.983, "alpha": 74.57, "beta": 78.16, "gamma": 63.66}, "sites": [["Fr", "1a", 0, 0, 0], ["Rh", "1h", 0.5, 0.5, 0.5], ["S", "2i", 0.1776, 0.2203, 0.3258], ["O", "2i", 0.1676, 0.5881, 0.6855], ["O", "2i", 0.2239, 0.8872, 0.3576], ["O", "2i", 0.2746, 0.2678, 0.4589], ["O", "2i", 0.3355, 0.3002, 0.1764]], "relaxed_in": "r²SCAN", "starting_structure": "a guess, made by putting other elements into another crystal's structure, with its cell estimated from like compounds, by learned potentials and a fit to DFT's volumes"}, "ground_state": {"method": "r²SCAN", "program": "dft", "energy_above_hull_meV_per_atom": 0, "magnetic_order": "none"}, "notes_on_the_results": {"notes": ["Without the coupling, neither edge is a threefold level that lies clear of the other bands, so no split-off energy is given."]}, "run_times": {"this_property": ["r²SCAN+SOC single point with band energies (12 atoms, 60 k-points, with a search for the band edges over many further k-points): 3.3 min on 16 vCPUs (AMD EPYC)."]}}